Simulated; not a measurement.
{"formula": "InZr4N3", "space_group": "P6_3/mmc", "property": "Bader charges", "method": {"name": "r²SCAN, with Bader's analysis of the density", "program": "our DFT code", "known_error": "In our tests on over 100 crystals, our DFT code's and VASP's mean charges of an element differed by 0.01 e in the median, and by about 0.3 e at most, in perchlorates, where our DFT code's match a calculation with all the electrons."}, "notes": ["Sites are numbered by element in the order of the structure's list, and are given only where an element's atoms differ by 0.05 e or more.", "A Bader charge is not an oxidation state: in a salt it's usually smaller, and in an alloy it also counts how the atoms share the space.", "Our own script averages the atoms' charges, and gives any maximum of the density on a bond between two like atoms of a non-metal or metalloid to those atoms.", "Electrons between the atoms, as in an electride, count as an atom's unless the density has a maximum there."], "structure": {"cell": {"a": 3.259, "c": 25.593}, "sites": [["In", "2c", "1/3", "2/3", 0.25], ["Zr", "4e", 0, 0, 0.1527], ["Zr", "4f", "1/3", "2/3", 0.0533], ["N", "2a", 0, 0, 0], ["N", "4f", "1/3", "2/3", 0.6028]], "relaxed_in": "r²SCAN", "starting_structure": "a calculated one from the Open Quantum Materials Database"}, "values": {"mean_charges_e": {"In": -0.92, "Zr": 1.71, "N": -1.97}, "charges_of_unlike_sites_e": {"Zr1": 1.42, "Zr2": 1.99}, "mean_basin_volumes_Å3": {"In": 26.8, "Zr": 13.3, "N": 12.6}}, "ground_state": {"method": "r²SCAN", "program": "our DFT code", "energy_above_hull_meV_per_atom": 0, "magnetic_order": "none"}, "run_times": {"this_property": ["Our DFT code, r²SCAN single point with Bader charges (16 atoms, 450 k-points): 27 s on 4 vCPUs (AMD EPYC)."]}}